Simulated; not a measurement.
{"formula": "V4WS8", "space_group": "P6_3/mmc", "property": "dielectric response", "method": {"name": "PBEsol+U (U = 2.4 eV on V and 6.2 eV on W) perturbation theory, at 0 K", "program": "dft", "known_error": "In our tests of PBEsol on magnetic insulators, nearly all with a U, the electronic permittivity was typically 17% above the measured one (17 crystals, whose mean errors ran from 5 to 40%), and the static one typically 15% off, mostly too high, and at worst by about 43% (19, many measured at room temperature), but no tested crystal had a moment on a 4d or 5d metal."}, "notes": ["HSE06, or a U, can also open a gap in a crystal that is really a metal, and an insulator's response then doesn't apply to it.", "The remaining notes are on the crystal's structure and ground state.", "The magnetic orders were compared without spin–orbit coupling, which is strong on W, and can change which is lowest.", "r²SCAN can give a metal moments that are too large, or that the real one lacks, and can choose the wrong order."], "caution": "The crystal's structure or ground state is in some doubt; see the notes after the results.", "structure": {"cell": {"a": 6.439, "c": 11.948}, "sites": [["W", "2a", 0, 0, 0], ["V", "2b", 0, 0, 0.25], ["V", "6h", 0.4916, 0.9832, 0.25], ["S", "4f", "1/3", "2/3", 0.124], ["S", "12k", 0.167, 0.334, 0.6284]], "relaxed_in": "r²SCAN", "starting_structure": "a guess, made by putting other elements into a known structure and scaling its cell"}, "values": {"static_permittivity": null, "electronic_permittivity": null, "ionic_permittivity": null, "refractive_index": null, "principal_refractive_indices": null, "birefringence": null, "reflectance_below_the_gap": null, "electronic_polarisability_Å3_per_formula_unit": null, "static_permittivity_tensor": null, "electronic_permittivity_tensor": null, "born_charges_e": null, "infrared_active_frequencies_cm-1": null, "permittivity_that_each_adds": null, "other_optical_frequencies_cm-1": null, "highest_polar_longitudinal_frequency_cm-1": null}, "ground_state": {"method": "r²SCAN", "program": "dft", "energy_above_hull_meV_per_atom": 164, "magnetic_order": "ferrimagnetic", "kind_of_order_is_decided_in_this_method": false}, "notes_on_the_results": {"notes": ["No permittivity is given. In r²SCAN the gap is under 0.3 eV, so the crystal was relaxed again in PBEsol+U, with a U of 2.4 eV on V and 6.2 eV on W. These results are for that crystal, and the structure that is given is the one from which it began. The new cell is 4.0% larger, and its gap on the k-mesh is 0.03 eV. In PBEsol+U the crystal has no gap, so it screens a steady field completely.", "The crystal has no gap in r²SCAN, and a separate run found one of 0.34 eV in HSE06. The moments change markedly in HSE06: one on V is 0.93 μB, against 0.11 μB in r²SCAN. That gap is without spin–orbit coupling, which could narrow or close it.", "The remaining notes are on the crystal's structure and ground state.", "The magnetic order is undecided, since the lowest states are too close to rank with confidence.", "In its magnetic order, a distortion shifts atoms by up to 0.01 Å, which is averaged out in the structure that is given.", "The ground state's bands, in r²SCAN, touch or overlap only slightly, and that functional can close a real gap."]}, "run_times": {"this_property": ["r²SCAN+U single point, 6 runs (26 atoms, 24 k-points, spin-polarised): 56 s to 1.9 min each on 4 vCPUs (Intel Xeon), summing to 8.8 min.", "r²SCAN+U single point (26 atoms, 216 k-points, spin-polarised): 1.8 min on 16 vCPUs (Intel Xeon).", "r²SCAN+U search for the lowest filling of the orbitals (26 atoms, 12 k-points, spin-polarised, light settings): 3.6 min on 4 vCPUs (Intel Xeon).", "r²SCAN+U relaxation (26 atoms, 108 k-points, spin-polarised, 9 steps): 4.6 min on 16 vCPUs (Intel Xeon).", "PBEsol+U single point, 6 runs (26 atoms, 24 k-points, spin-polarised): 27 to 75 s each on 4 vCPUs (Intel Xeon), summing to 5.2 min.", "PBEsol+U single point (26 atoms, 216 k-points, spin-polarised): 1.7 min on 16 vCPUs (Intel Xeon).", "PBEsol+U search for the lowest filling of the orbitals (26 atoms, 12 k-points, spin-polarised, light settings): 5.8 min on 4 vCPUs (Intel Xeon).", "PBEsol+U relaxation (26 atoms, 108 k-points, spin-polarised, 7 steps): 2.1 min on 16 vCPUs (Intel Xeon).", "PBEsol+U single point with band energies, 4 runs (26 atoms, 216 k-points, spin-polarised): from 83 s (bands at 10 k-points) to 2.2 min (bands at 15 k-points) on 16 vCPUs (Intel Xeon), summing to 7.7 min.", "Together these used 6.3 vCPU-hours."]}}